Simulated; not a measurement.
{"material": "amorphous Si₂N₂O", "defect": "interstitial Mg", "method": "These results are calculated by density functional theory, in the hybrid HSE06 unless a key names another functional. The film is modelled by 6 periodic cells, with no surface, which were chosen from 32 for a low energy, a wide gap and few dangling bonds. First the learned potential PET-MAD-S 1.6 quenched 1 from the melt at about 60 K/ps, with springs to keep hot anions from pairing; learned NEP potentials quenched 5 from the melt at about 4 K/ps and a chosen density, with springs against gas molecules, and the learned PET-MAD-S 1.6 annealed those. r²SCAN then aged each by keeping whichever of over 100 local disturbances lowered it, and r²SCAN+rVV10 relaxed it to zero stress. Plain r²SCAN then relaxed its atoms once more. Each site is a random hollow of a cell. The film only relaxes about the defect, and isn't melted or annealed with it, so an impurity that was there during growth may be bonded otherwise. The search can move the defect by a bond or more, and to another place at each charge. Our plane-wave PAW DFT code relaxed each charge at fixed volume and spin, first in r²SCAN (500 eV) from distorted starts and from the neighbouring charges' structures, and then in HSE06 (450 eV) from the best of those, at the k-point (¼, ¼, ¼), with Γ too for the band edges. Spin–orbit coupling and zero-point motion are left out. Charged cells have Kumagai and Oba's correction, and vertical levels that of Gake et al., both in our own code, with the film's dielectric constants from perturbation theory in r²SCAN, at Γ in one to three of its cells.", "known_error": "In our tests, mostly on vacancies, H and main-group guests in oxides and nitrides, a site's thermodynamic level in HSE06 moved by 0.05 eV in VASP at the same structures (root mean square), by 0.2 in a cell four times as large, and by 0.2 with 60% more starts, which moved a mean of six sites by 0.1. Most hardly moved, and a few by 1 eV or more. Those starts moved HSE06's vertical levels by 0.4 eV, and formation energies in both HSE06 and r²SCAN by 0.2, apart from two sites in Si₃N₄. Where we compared them, HSE06's gaps of such cells lay from about 1.5 eV under measured ones (SiO₂ and AlN) to about 1 over (Nb₂O₅), so whether a level near an edge is in a real film's gap isn't settled.", "check_against_measurements": "We found no measured level of an identified defect in an amorphous nitride. In HSE06, eleven vertical levels in amorphous oxides were 0.9 eV from measured absorption, photoemission and detrapping energies (root mean square), which misses our bar of 0.6, though an absorption also has the attraction that these leave out. The error in a change was 1.2 eV, against 2.1 for predicting none. HSE06's thermodynamic levels in two silicate glasses failed against redox potentials in melts: under 80% of pairs were in order, and changes were worse than predicting none. A melt compensates each charge and these cells don't, and the errors follow the defect's charge, by about 1 eV for each unit.", "definitions": "A level is the Fermi level at which two relaxed charges are equal in energy, whatever barrier lies between them. A vertical level keeps the atoms of its first charge, and has no attraction between electron and hole. Each method's edges are its own highest filled and lowest empty levels of the same cell with nothing added. They can be tail states, and they and the film's own traps can lie on the miscoordinated atoms that a fast quench leaves. U is the level at which a charge gains an electron less that at which it loses one. It is given only at sites where every carrier is on or beside the defect, and the spin on the Mg changes in both steps with no bond between anions made or broken, so its mean needn't be the difference of the mean levels. A carrier counts as spread if under about half of it lies in a sphere of 15 atoms' volume. So small a cell can't hold a shallow, hydrogen-like state. A state with no unpaired electron is spin-restricted. Each method has its own state of each charge, which is the lowest that it found, except that one with a spread carrier has to be 0.7 eV lower to count, and one with a carrier trapped elsewhere 0.5 eV. Charges that weren't tried can be lower, as the film itself can trap further carriers. A bond is any contact within 0.45 Å of the covalent radii's sum that no third atom bridges at over 80°. Formation energies have the Fermi level at the method's own valence edge, and exchange atoms with hcp Mg. They leave out what the glass itself gained, where undoing the defect shows a gain. If the Mg held all the change, its formal valence would be the charge. An atom's spin or share is that in its Voronoi cell.", "charges_tried": ["+2", "+1", "0"], "site": "6 of 6", "place_angstrom": [5.72, 9.71, 6.3], "the_host_cells_atoms_by_number_of_bonds_in_r2scan": {"N": {"3": 44}, "O": {"2": 20, "3": 2}, "Si": {"4": 42, "5": 2}}, "structure_before_relaxing_made_from_the_r2scan_host": {"lattice_angstrom": [[10.602, 0.083, -0.054], [0.084, 11.062, -0.032], [-0.054, -0.032, 10.816]], "positions_angstrom": {"N1": [1.18, 4.73, 6.43], "N2": [1.58, 5.72, 3.87], "N3": [7.95, 3.45, 2.6], "N4": [6.39, 2.63, 0.89], "N5": [0.71, 10.54, 4.69], "N6": [7.68, 6.04, 6.36], "N7": [5.09, 1.87, 3.32], "N8": [0.5, 0.35, 10.41], "N9": [1.75, 10.67, 7.6], "N10": [3.73, 3.99, 5.15], "N11": [10.57, 3.55, 3.62], "N12": [10.17, 7.51, 6.52], "N13": [0.47, 1.92, 6.33], "N14": [1.13, 6.64, 10.46], "N15": [5.77, 1.3, 9.47], "N16": [9.42, 2.08, 1.14], "N17": [5.32, 9.5, 9.59], "N18": [10.58, 5.58, 1.64], "N19": [3.13, 9.51, 5.32], "N20": [6.38, 7.42, 2.72], "N21": [7.07, 0.59, 7.64], "N22": [2.62, 10.17, 10.61], "N23": [6.09, 7.38, 8.45], "N24": [8.04, 8.15, 4.47], "N25": [5.72, 9.97, 3.44], "N26": [0.22, 8.9, 9.09], "N27": [7.38, 8.5, 0.16], "N28": [8.34, 10.9, 10.56], "N29": [8.08, 9.09, 7.98], "N30": [3.73, 8.57, 7.42], "N31": [8.54, 4.3, 10.58], "N32": [3.04, 10.73, 2.77], "N33": [9.77, 10.49, 6.89], "N34": [2.86, 6.34, 1.61], "N35": [1.71, 4.02, 0.22], "N36": [4.87, 0.29, 1.04], "N37": [4.46, 8.61, 1.33], "N38": [9.27, 6.07, 4.09], "N39": [8.59, 10.11, 2.65], "N40": [3.58, 7.42, 9.87], "N41": [3.68, 2.65, 10.72], "N42": [8.71, 1.93, 9.42], "N43": [9.44, 1.37, 3.97], "N44": [8.12, 6.32, 1.61], "O45": [0.46, 10.69, 2.09], "O46": [4.87, 2.58, 7.28], "O47": [5.35, 7.4, 5.78], "O48": [2.03, 2.79, 8.4], "O49": [5.41, 4.29, 3.02], "O50": [7.57, 10.56, 5.29], "O51": [3.0, 5.02, 9.05], "O52": [4.33, 0.14, 7.2], "O53": [5.16, 5.25, 7.16], "O54": [7.67, 3.92, 7.96], "O55": [6.46, 3.69, 5.6], "O56": [5.51, 6.3, 0.45], "O57": [1.63, 7.01, 8.02], "O58": [2.65, 6.65, 5.86], "O59": [9.03, 3.58, 5.77], "O60": [1.61, 8.43, 3.27], "O61": [1.81, 1.58, 1.53], "O62": [2.93, 3.52, 2.62], "O63": [3.9, 7.56, 3.81], "O64": [10.26, 3.92, 8.35], "O65": [10.0, 8.79, 0.72], "O66": [9.3, 6.73, 10.06], "Si67": [0.99, 6.46, 6.71], "Si68": [0.83, 3.27, 7.41], "Si69": [1.46, 5.56, 0.87], "Si70": [4.6, 0.22, 2.77], "Si71": [0.49, 0.11, 6.39], "Si72": [4.19, 3.35, 3.59], "Si73": [10.58, 5.25, 3.33], "Si74": [7.97, 6.9, 3.22], "Si75": [5.02, 3.87, 6.34], "Si76": [5.09, 8.48, 2.91], "Si77": [1.33, 10.3, 9.33], "Si78": [4.08, 7.1, 0.64], "Si79": [2.56, 2.9, 1.18], "Si80": [10.09, 2.6, 5.0], "Si81": [8.82, 3.58, 9.04], "Si82": [7.42, 0.81, 9.34], "Si83": [8.55, 9.61, 0.88], "Si84": [2.66, 3.58, 9.68], "Si85": [7.76, 4.31, 6.38], "Si86": [2.15, 9.88, 3.95], "Si87": [10.47, 7.86, 10.28], "Si88": [4.6, 8.18, 8.77], "Si89": [8.03, 3.11, 0.84], "Si90": [3.24, 10.12, 6.94], "Si91": [9.8, 8.94, 7.67], "Si92": [5.43, 1.14, 7.81], "Si93": [4.38, 9.95, 0.17], "Si94": [2.38, 5.04, 5.22], "Si95": [8.05, 10.49, 6.83], "Si96": [1.72, 11.09, 1.07], "Si97": [9.41, 2.57, 2.75], "Si98": [3.81, 7.97, 5.78], "Si99": [6.9, 8.67, 9.28], "Si100": [6.31, 2.99, 2.57], "Si101": [2.34, 6.48, 9.31], "Si102": [8.84, 7.02, 5.48], "Si103": [10.1, 10.91, 3.35], "Si104": [6.14, 6.57, 6.96], "Si105": [2.43, 7.05, 3.11], "Si106": [5.16, 1.74, 0.12], "Si107": [7.42, 9.69, 3.92], "Si108": [9.22, 5.72, 0.52], "Si109": [6.75, 7.16, 1.07], "Si110": [9.57, 1.02, 10.62], "Mg111": [5.72, 9.71, 6.3]}}, "gap_in_hse06_ev": 4.62, "gap_in_r2scan_ev": 3.67, "levels": [{"charges": "+2/+1", "above_valence_edge_in_hse06_ev": 2.59, "below_conduction_edge_in_hse06_ev": 2.03, "above_valence_edge_in_r2scan_ev": 1.84, "notes_on_hse06": ["Here a carrier lies mainly on the film's atoms beyond the defect's first neighbours at charge +1, in a trap that the film has anyway or that the defect made."]}, {"charges": "+1/0", "above_valence_edge_in_hse06_ev": 2.55, "below_conduction_edge_in_hse06_ev": 2.07, "above_valence_edge_in_r2scan_ev": 1.94, "notes_on_hse06": ["Here a carrier lies mainly on the film's atoms beyond the defect's first neighbours at charge +1, in a trap that the film has anyway or that the defect made."]}, {"charges": "+2/0", "above_valence_edge_in_hse06_ev": 2.57, "below_conduction_edge_in_hse06_ev": 2.05, "above_valence_edge_in_r2scan_ev": 1.89}], "states_in_hse06": [{"charge": "+2", "unpaired_electrons": 0, "lowest_of_the_charges_tried_at_fermi_levels": "below 2.57 eV", "formation_energy_in_r2scan_ev": -3.24, "correction_included_in_hse06_ev": 1.3, "bonds_of_the_added_Mg": "O at 2.01, N at 2.06, N at 2.17, N at 2.21 Å", "unpaired_electrons_tried_in_either_method": [0], "starts": {"HSE06": 1, "r²SCAN": 9}, "largest_force_ev_per_angstrom": 0.016, "relaxed_positions_of_atoms_that_moved_over_0.15_angstrom": {"N7": [5.24, 1.91, 3.34], "N8": [0.38, 0.38, 10.25], "N32": [3.38, 11.0, 3.43], "N42": [8.57, 1.98, 9.47], "O50": [7.39, 10.51, 5.34], "O52": [4.38, 0.06, 7.04], "O60": [1.76, 8.54, 3.25], "O61": [1.97, 1.46, 1.46], "Si70": [4.7, 0.35, 2.7], "Si90": [3.19, 10.01, 7.05], "Si96": [1.51, 11.18, 0.78], "Mg111": [4.85, 10.76, 5.07]}}, {"charge": "+1", "unpaired_electrons": 1, "carriers": "some trapped elsewhere in the film", "formation_energy_in_r2scan_ev": -1.4, "correction_included_in_hse06_ev": 0.58, "bonds_of_the_added_Mg": "O at 2.02, N at 2.06, N at 2.17, N at 2.25, O at 2.47 Å", "atoms_with_most_spin": [{"atom": "Si67", "spin": 0.56, "from_the_added_atom_angstrom": 6.1, "bonds": "O at 1.59, N at 1.75, N at 1.85 Å"}, {"atom": "N12", "spin": 0.1, "from_the_added_atom_angstrom": 6.2, "bonds": "Si at 1.72, Si at 1.75, Si at 1.75 Å"}], "unpaired_electrons_tried_in_either_method": [1], "starts": {"HSE06": 2, "r²SCAN": 19}, "largest_force_ev_per_angstrom": 0.015, "relaxed_positions_of_atoms_that_moved_over_0.15_angstrom": {"N7": [5.24, 1.88, 3.34], "N8": [0.37, 0.38, 10.24], "N12": [9.89, 7.47, 6.74], "N19": [3.2, 9.37, 5.42], "N29": [7.98, 9.2, 8.05], "N32": [3.37, 10.98, 3.44], "N42": [8.56, 1.98, 9.49], "O47": [5.51, 7.54, 5.88], "O50": [7.33, 10.51, 5.34], "O52": [4.37, 0.06, 7.04], "O58": [3.15, 6.41, 5.87], "O60": [1.78, 8.51, 3.24], "O61": [1.97, 1.46, 1.44], "Si67": [0.75, 6.45, 6.63], "Si70": [4.68, 0.33, 2.71], "Si90": [3.18, 9.98, 7.04], "Si96": [1.5, 11.18, 0.77], "Si98": [3.9, 7.83, 5.89], "Mg111": [4.89, 10.71, 5.08]}}, {"charge": "0", "unpaired_electrons": 0, "carriers": "on or beside the defect", "lowest_of_the_charges_tried_at_fermi_levels": "above 2.57 eV", "formation_energy_in_r2scan_ev": 0.55, "bonds_of_the_added_Mg": "N at 1.90, O at 1.98, O at 2.06, N at 2.36 Å", "shortest_new_or_shortened_unbridged_contacts_between_the_films_cations": ["Si103–Si107 at 2.26 Å"], "unpaired_electrons_tried_in_either_method": [0, 2], "starts": {"HSE06": 1, "r²SCAN": 33}, "largest_force_ev_per_angstrom": 0.027, "relaxed_positions_of_atoms_that_moved_over_0.15_angstrom": {"N5": [1.03, 10.76, 4.88], "N8": [0.42, 0.23, 10.53], "N9": [1.83, 10.73, 7.72], "N19": [3.31, 9.58, 5.32], "N24": [8.25, 8.11, 4.46], "N25": [5.36, 10.08, 3.47], "N27": [7.34, 8.35, 0.0], "N28": [8.26, 10.84, 10.44], "N32": [2.9, 10.79, 2.65], "N39": [7.99, 9.89, 2.31], "O45": [0.39, 10.7, 2.29], "O47": [5.43, 7.53, 5.76], "O50": [7.52, 10.41, 5.3], "O52": [4.5, 0.08, 7.02], "O60": [1.64, 8.47, 3.44], "Si70": [4.47, 0.25, 2.66], "Si71": [0.6, 0.21, 6.52], "Si83": [8.39, 9.52, 0.77], "Si96": [1.67, 11.07, 1.22], "Si103": [10.29, 10.92, 3.72], "Si107": [8.39, 9.71, 3.89], "Mg111": [5.54, 10.37, 5.34]}}]}